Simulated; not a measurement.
{"formula": "Sr4PtAg", "space_group": "C2/c", "property": "Bader charges", "method": {"name": "r²SCAN, with Bader's analysis of the density", "program": "our DFT code", "known_error": "In our tests on over 100 crystals, our DFT code's and VASP's mean charges of an element differed by 0.01 e in the median, and by about 0.3 e at most, in perchlorates, where our DFT code's match a calculation with all the electrons."}, "notes": ["Sites are numbered by element in the order of the structure's list, and are given only where an element's atoms differ by 0.05 e or more.", "A Bader charge is not an oxidation state: in a salt it's usually smaller, and in an alloy it also counts how the atoms share the space.", "Our own script averages the atoms' charges, and gives any maximum of the density on a bond between two like atoms of a non-metal or metalloid to those atoms.", "Electrons between the atoms, as in an electride, count as an atom's unless the density has a maximum there.", "The values leave out spin–orbit coupling."], "structure": {"cell": {"a": 9.842, "b": 16.007, "c": 7.53, "beta": 127.76}, "sites": [["Sr", "8f", 0.1517, 0.2071, 0.148], ["Sr", "8f", 0.2489, 0.0379, 0.7429], ["Pt", "4e", 0, 0.0745, 0.25], ["Ag", "4e", 0, 0.6293, 0.25]], "relaxed_in": "r²SCAN", "starting_structure": "a calculated one from the Alexandria database"}, "values": {"mean_charges_e": {"Sr": 1.14, "Pt": -2.39, "Ag": -2.16}, "charges_of_unlike_sites_e": {"Sr1": 1.06, "Sr2": 1.21}, "mean_basin_volumes_Å3": {"Sr": 28.8, "Pt": 55.7, "Ag": 63.7}}, "ground_state": {"method": "r²SCAN", "program": "our DFT code", "energy_above_hull_meV_per_atom": 62, "magnetic_order": "none"}, "run_times": {"this_property": ["Our DFT code, r²SCAN single point with Bader charges (12 atoms, 189 k-points): 25 s on 16 vCPUs (AMD EPYC)."]}}